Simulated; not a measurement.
{"formula": "ScInS2", "space_group": "R3m", "property": "spin–orbit splittings at the band edges", "method": {"name": "r²SCAN with spin–orbit coupling", "program": "dft", "known_error": "In our tests on 11 semiconductors with no atom heavier than tellurium, r²SCAN's split-off energies were typically 5% under the measured ones (in Carrier and Wei, arXiv:cond-mat/0403409), while its gaps are usually too narrow, and its spin splittings have had only one test against measurement (Sakano et al., arXiv:1205.3005)."}, "notes": ["The bands, and so the gap, were made self-consistent with spin–orbit coupling, with no atom moved.", "Coordinates of k are in the reciprocal axes of the conventional cell."], "caution": "The crystal's structure or ground state is in some doubt; see the notes after the results.", "structure": {"cell": {"a": 3.733, "c": 22.583}, "sites": [["Sc", "3a", 0, 0, 0], ["In", "3a", 0, 0, 0.1703], ["S", "3a", 0, 0, 0.396], ["S", "3a", 0, 0, 0.6016]], "relaxed_in": "r²SCAN", "starting_structure": "a calculated one from the Alexandria database"}, "values": {"r²SCAN_gap_without_the_coupling_eV": 0.52, "r²SCAN_gap_with_the_coupling_eV": 0.51, "valence_top_at": "zone-boundary point k = (0, 0, 1.5)", "conduction_bottom_at": "near k = (0, 0.5, 0.99)", "valence_spin_splitting_meV": 0, "valence_spin_splitting_coefficient_α_eV_Å": "under 0.05", "conduction_spin_splitting_meV": 0, "conduction_spin_splitting_coefficient_α_eV_Å": "under 0.05"}, "ground_state": {"method": "r²SCAN", "program": "dft", "energy_above_hull_meV_per_atom": 57, "magnetic_order": "none"}, "notes_on_the_results": {"notes": ["Without the coupling, neither edge is a threefold level that lies clear of the other bands, so no split-off energy is given.", "Spins at the valence edge: the band's two branches lie within 1 meV of each other. Near the zone-boundary point k = (0, 0, 1.5) they have no splitting that is linear in k, or one with a coefficient under 0.05 eV Å.", "Spins at the conduction edge: the band's two branches lie within 1 meV of each other. Near the zone-boundary point k = (0, 0.5, 1) they have no splitting that is linear in k, or one with a coefficient under 0.05 eV Å.", "The remaining notes are on the crystal's structure and ground state.", "Another structure of this formula, one built by analogy with a form of TlScS₂, in space group P6_3/mmc, lies 15 meV per atom below the crystal.", "At its size, the gap in r²SCAN is typically 20 to 40% too narrow, by our tests, and can be under half the real one."]}, "run_times": {"this_property": ["r²SCAN+SOC single point with band energies (4 atoms, 196 k-points, with a search for the band edges over many further k-points): 19 s on 16 vCPUs (AMD EPYC)."]}}